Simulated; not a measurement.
{"formula": "Ag5In6", "space_group": "C2/m", "property": "optical response and colour of a metal", "method": {"name": "r²SCAN", "program": "dft", "known_error": "In our tests on 21 metals, its reflectance near 633 nm missed the measured one by 4 percentage points in the median, but by 19 to 28 in copper, TiN and AuAl₂, and in an earlier test by 38 in VN."}, "notes": ["The spectrum is that of independent particles, without local fields or spin–orbit coupling. The free electrons' damping isn't calculated, but taken as 0.1 eV. The transitions between bands are smeared by 0.1 eV, and their lifetimes, which would smooth peaks and dips, are left out.", "A reflectance is a flat surface's at normal incidence, and the colour is that of its mirror reflection in daylight. They and ε are means over polarisations. The film is free-standing and has that mean ε, and the sunlight is AM1.5G. The sphere is far smaller than the wavelength, and a value for a range is a mean over photon energy.", "r²SCAN puts the filled d bands of Ag too high, so any transitions from them begin too low, in a true metal by some tenths of an eV.", "The lowest plasmon is taken as the first energy at which ε₁ rises through zero with an ε₂ under 2, or under 5 if that zero is sharp. The strongest peak of energy loss can lie far higher. Over 8 eV ε₁ often grazes zero, so the plasmon can be many eV wide, and another zero could have counted. Its energy hasn't been tested against measurement."], "values": {"unscreened_plasma_energy_of_free_electrons_eV": 6.58, "least_unscreened_plasma_energy_over_polarisations_eV": 6.12, "polarisation_of_plasmon_and_onset": "in the direction in which the crystal conducts best", "lowest_plasmon_eV": 9.79, "interband_onset_eV": null, "reflectance_percent": {"450 nm": 81, "550 nm": 81, "633 nm": 85, "650 nm": 85}, "permittivity_at_633_nm": {"ε1": -27, "ε2": 13}, "interband_ε2": {"0.5 eV": 168, "0.75 eV": 100, "1 eV": 62, "1.25 eV": 38, "1.5 eV": 24, "2 eV": 12, "3 eV": 6.0, "5 eV": 2.5}, "plasmonic_quality_−ε1/ε2_at_633_nm": 2.1, "colour_CIELAB": {"L*": 92, "a*": 2, "b*": 1, "C*": 2}, "sunlight_absorbed_by_an_opaque_piece_percent": 15, "daylight_through_a_10_nm_film_percent": 23, "width_of_hyperbolic_range_eV": 0.0, "absorption_of_a_small_sphere_in_water_um2_per_um3": {"400 to 700 nm": 9.0, "700 to 1350 nm": 1.5}, "mean_interband_ε2_from_800_to_2500_nm": 70}, "structure": {"cell": {"a": 9.098, "b": 10.698, "c": 5.12, "beta": 106.74}, "sites": [["Ag", "2a", 0, 0, 0], ["Ag", "4g", 0, 0.275, 0], ["Ag", "4h", 0, 0.1351, 0.5], ["In", "4i", 0.3021, 0, 0.8095], ["In", "8j", 0.2099, 0.3459, 0.6961]], "relaxed_in": "r²SCAN", "starting_structure": "a calculated one from the Alexandria database"}, "ground_state": {"method": "r²SCAN", "program": "dft", "energy_above_hull_meV_per_atom": 71, "magnetic_order": "none"}, "notes_on_the_results": {"notes": ["The free electrons' plasma energy is 6.58 eV (7.0 at 35° from c, 6.6 along b and 6.1 at 18° from a). The plasmon is given for light polarised in the direction in which the crystal conducts best. With the transitions between bands, the lowest plasmon lies at 9.79 eV, where that polarisation's ε₁ rises through zero and ε₂, with the free electrons' part, is 0.98.", "For light polarised in the direction in which the crystal conducts best, the ε₂ of the transitions between bands is already over 1 at 0.3 eV, the lowest energy that is looked at, so no onset is given. A clear window, in which it stays under 1 just above the plasmon, is looked for only where the plasmon lies under 5 eV.", "At 633 nm, by axis, ε is −34 + 10i at 3° from c, −30 + 15i along b and −18 + 13i nearly perpendicular to the bc plane. Depending on the polarisation, the reflectance runs from 78 to 91%, a contrast of 13 points.", "The absorption of a small sphere of it in water has no strong, clear peak between 0.5 and 5 eV, but rises to 217 μm² per μm³ by 5 eV. The sphere's plasmon needs ε₁ near −3.5 and a small ε₂."]}, "run_times": {"this_property": ["r²SCAN single point with independent-particle optics (11 atoms, 256 k-points, 128-point k-mesh for the optics, 157 bands, k·p interpolation between the k-points): 82 s on 16 vCPUs (Intel Xeon)."]}}